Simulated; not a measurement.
{"formula": "Sr2Ir4GaGe3", "space_group": "P-4m2", "property": "electric field gradients and quadrupole couplings", "method": {"name": "r²SCAN", "program": "dft", "known_error": "These runs use's own PAW data, which differ from the ground state's."}, "notes": ["The gradients are for atoms at rest. Vzz is the tensor's principal value of largest size. A coupling is the size of eQVzz/h, for the isotope's tabulated quadrupole moment Q (Stone, IAEA, INDC(NDS)-0833, 2021). A site's number counts its element's sites in the structure's order.", "Spin–orbit coupling is left out, which can move the gradients at and beside Ir. In our tests it moved some heavy elements' by next to nothing, and Bi's in Bi₂Se₃ by over half."], "caution": "Some of these results are doubtful; see the notes after them.", "structure": {"cell": {"a": 4.258, "c": 10.348}, "sites": [["Sr", "2g", 0, 0.5, 0.25], ["Ir", "1a", 0, 0, 0], ["Ir", "1b", 0.5, 0.5, 0], ["Ir", "2g", 0, 0.5, 0.6296], ["Ga", "1c", 0.5, 0.5, 0.5], ["Ge", "1d", 0, 0, 0.5], ["Ge", "2g", 0, 0.5, 0.8744]], "relaxed_in": "r²SCAN", "starting_structure": "a calculated one from the Alexandria database"}, "values": {"sites": {"Sr": {"Vzz_1e21_V_per_m2": 1.5, "asymmetry": 0.05, "isotope": "87Sr", "quadrupole_coupling_size_MHz": 11.0, "highest_NQR_line_MHz": 1.84}, "Ir1": {"Vzz_1e21_V_per_m2": 13.3, "asymmetry": 0.0, "Vzz_axis": "along c", "isotope": "191Ir", "quadrupole_coupling_size_MHz": 261, "highest_NQR_line_MHz": 131}, "Ir2": {"Vzz_1e21_V_per_m2": 13.2, "asymmetry": 0.0, "Vzz_axis": "along c", "isotope": "191Ir", "quadrupole_coupling_size_MHz": 261, "highest_NQR_line_MHz": 130}, "Ir3": {"Vzz_1e21_V_per_m2": -14.6, "asymmetry": 0.58, "Vzz_axis": "along c (towards a neighbouring Ge)", "isotope": "191Ir", "quadrupole_coupling_size_MHz": 288, "highest_NQR_line_MHz": 152}, "Ga": {"Vzz_1e21_V_per_m2": -1.91, "asymmetry": 0.0, "isotope": "69Ga", "quadrupole_coupling_size_MHz": 7.92, "highest_NQR_line_MHz": 3.96}, "Ge1": {"Vzz_1e21_V_per_m2": -5.37, "asymmetry": 0.0, "isotope": "73Ge", "quadrupole_coupling_size_MHz": 25.4, "highest_NQR_line_MHz": 4.24}, "Ge2": {"Vzz_1e21_V_per_m2": -4.12, "asymmetry": 0.03, "isotope": "73Ge", "quadrupole_coupling_size_MHz": 19.5, "highest_NQR_line_MHz": 3.25}}}, "ground_state": {"method": "r²SCAN", "program": "dft", "energy_above_hull_meV_per_atom": 32, "magnetic_order": "none"}, "notes_on_the_results": {"notes": ["By Löwdin's projections in the DFT code, Ir1's d orbitals hold 8.10 electrons, and dxy + dx²−y² − (dxz + dyz)/2 − dz² is −0.25, with z along the axis of Vzz; Ir2's d orbitals hold 8.10 electrons, and dxy + dx²−y² − (dxz + dyz)/2 − dz² is −0.25, with z along the axis of Vzz; Ir3's d orbitals hold 8.19 electrons, and dxy + dx²−y² − (dxz + dyz)/2 − dz² is +0.06, with z along the axis of Vzz. These counts move charge from anions to cations, so they compare only between sites with like neighbours, and to about 0.03 electron. A positive imbalance makes Vzz more positive, but uneven p orbitals, which aren't counted, often outweigh it.", "The gradient at Ir1, Ir2 and Ir3 is less sure than the known error says.", "At Sr, Ga, Ge1 and Ge2, a coarser mesh of k-points may change the gradient by up to a quarter, or by 0.04 × 10²¹ V/m² where it is small."]}, "run_times": {"this_property": ["r²SCAN single point with electric field gradients (10 atoms, 2,250 k-points): 1.8 min on 4 vCPUs (Intel Xeon).", "r²SCAN single point with electric field gradients on a coarser k-mesh as a check (10 atoms, 968 k-points): 52 s on 4 vCPUs (Intel Xeon).", "r²SCAN single point (10 atoms, 486 k-points): 34 s on 4 vCPUs (AMD EPYC).", "Together these used 13 vCPU-minutes."]}}